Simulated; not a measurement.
{"formula": "Ti7Cl16", "space_group": "P2_1/c", "property": "Bader charges", "method": {"name": "r²SCAN+U (U = 1.4 eV on Ti), with Bader's analysis of the density", "program": "our DFT code", "known_error": "In our tests on over 100 crystals, our DFT code's and VASP's mean charges of an element differed by 0.01 e in the median, and by about 0.3 e at most, in perchlorates, where our DFT code's match a calculation with all the electrons."}, "notes": ["Sites are numbered by element in the order of the structure's list, and are given only where an element's atoms differ by 0.05 e or more.", "A Bader charge is not an oxidation state: in a salt it's usually smaller, and in an alloy it also counts how the atoms share the space.", "Our own script averages the atoms' charges, and gives any maximum of the density on a bond between two like atoms of a non-metal or metalloid to those atoms.", "The remaining notes are on the crystal's structure and ground state.", "In our tests on five chlorides and bromides, the gap in r²SCAN with a U was up to 1.5 eV too narrow.", "r²SCAN+U can choose the wrong magnetic order, or give one to a crystal that really has none.", "With a U, an order of the d orbitals can distort a crystal far more than it really does."], "caution": "The crystal's structure or ground state is in some doubt; see the notes after the results.", "values": {"mean_charges_e": {"Ti": 1.66, "Cl": -0.73}, "charges_of_unlike_sites_e": {"Ti1": 1.55, "Ti2": 1.75, "Ti3": 1.74, "Ti4": 1.54, "Cl1": -0.73, "Cl2": -0.74, "Cl3": -0.75, "Cl4": -0.75, "Cl5": -0.68, "Cl6": -0.74, "Cl7": -0.71, "Cl8": -0.71}, "mean_basin_volumes_Å3": {"Ti": 11.1, "Cl": 29.7}}, "structure": {"cell": {"a": 7.342, "b": 14.758, "c": 12.471, "beta": 124.21}, "sites": [["Ti", "2a", 0, 0, 0], ["Ti", "4e", 0.0084, 0.1295, 0.7407], ["Ti", "4e", 0.01, 0.2412, 0.51], ["Ti", "4e", 0.4973, 0.6273, 0.7512], ["Cl", "4e", 0.223, 0.1304, 0.9899], ["Cl", "4e", 0.2268, 0.7481, 0.7388], ["Cl", "4e", 0.2305, 0.5097, 0.7467], ["Cl", "4e", 0.2317, 0.63, 0.4993], ["Cl", "4e", 0.2317, 0.6297, 0.9922], ["Cl", "4e", 0.2524, 0.2486, 0.2502], ["Cl", "4e", 0.2601, 0.1349, 0.509], ["Cl", "4e", 0.2647, 0.0152, 0.7634]], "relaxed_in": "r²SCAN+U (U = 1.4 eV on Ti)", "starting_structure": "a measured one from the Crystallography Open Database"}, "ground_state": {"method": "r²SCAN+U", "program": "our DFT code", "energy_above_hull_meV_per_atom": 13, "magnetic_order": "ferrimagnetic", "kind_of_order_is_decided_in_this_method": false}, "notes_on_the_results": {"notes": ["The remaining notes are on the crystal's structure and ground state.", "Its volume ends 13% larger than in the measured structure from which it began, which is beyond the usual error.", "The crystal's relaxation began in space group Pnnm with 46 atoms in the primitive cell, and didn't keep that symmetry.", "The magnetic order is undecided, since the lowest states are too close to rank with confidence."]}, "run_times": {"this_property": ["Our DFT code, r²SCAN+U single point with Bader charges (46 atoms, 48 k-points, spin-polarised): 4.0 min on 16 vCPUs (AMD EPYC)."]}}